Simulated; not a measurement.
{"formula": "SrTi(PO4)2", "space_group": "C2/c", "property": "effective masses", "method": {"name": "r²SCAN without spin–orbit coupling or phonons, as the bare bands' conductivity masses, averaged over each edge's carriers at 300 K", "program": "The DFT code and BoltzTraP2 26.3.1"}, "notes": ["A carrier's mass is the harmonic mean over directions.", "The distance to the next band is the least at one k-point, among the states within 0.1 eV of the edge.", "Values are capped at 50 mₑ. A heavier mass is only rough, and the interpolation's noise can make it far too light.", "Coordinates of k are in the reciprocal axes of the conventional cell.", "The remaining notes are on the crystal's structure and ground state.", "In a wide-gap oxide of Ti, V, Nb, Ta, Mo or W, the gap in r²SCAN is typically 0 to 15% below the measured edge of absorption, by our tests."], "caution": "Some of these results are doubtful; see the notes after them.", "values": {"electron_mass_mₑ": 4.3, "electron_masses_by_direction_mₑ": {"along b": 1.5, "at 11° from the normal to the bc plane": 38, "at 11° from c": "over 50"}, "electron_density_of_states_mass_mₑ": 8.6, "effective_density_of_conduction_states_at_300_K_per_cm3": 6.3e+20, "conduction_bottom_at": "Γ", "distance_to_the_next_conduction_band_eV": 0.0, "hole_mass_mₑ": 4.1, "hole_masses_by_direction_mₑ": {"along b": 2.7, "at 25° from the normal to the ab plane": 3.3, "at 25° from a": 20}, "hole_density_of_states_mass_mₑ": 7.7, "effective_density_of_valence_states_at_300_K_per_cm3": 5.3e+20, "valence_top_at": "zone-boundary point k = (1, 0, 0)", "distance_to_the_next_valence_band_eV": 0.0}, "structure": {"cell": {"a": 16.503, "b": 5.185, "c": 8.155, "beta": 116.66}, "sites": [["Sr", "4e", 0, 0.6837, 0.25], ["Ti", "4c", 0.25, 0.25, 0], ["P", "8f", 0.1422, 0.2375, 0.2559], ["O", "8f", 0.0482, 0.2826, 0.1037], ["O", "8f", 0.1455, 0.0227, 0.8525], ["O", "8f", 0.1654, 0.4591, 0.3986], ["O", "8f", 0.2164, 0.2307, 0.1916]], "relaxed_in": "r²SCAN", "starting_structure": "a measured one from the Crystallography Open Database"}, "ground_state": {"method": "r²SCAN", "program": "dft", "energy_above_hull_meV_per_atom": 0, "magnetic_order": "none"}, "notes_on_the_results": {"notes": ["Electrons, whose edge lies at Γ: 1.53 mₑ along b, 37.9 at 11° from the normal to the bc plane and 68 at 11° from c, with a harmonic mean of 4.31. Their density-of-states mass, with all bands and valleys, is 8.55 mₑ. At the edge's own wavevector, the next band lies 0.03 eV higher. Among the states within 0.1 eV of the edge, that vertical distance falls to zero."], "on_the_method": {"known_error": "We have no test on bands as narrow as its electrons' and holes', whose masses depend strongly on the functional, and whose real carriers often hop as small polarons."}}, "run_times": {"this_property": ["r²SCAN single point with band energies, 5 runs (24 atoms, 36 k-points): from 8 s (bands at 58 k-points) to 35 s (bands at 295 k-points) on 16 vCPUs (AMD EPYC), summing to 1.7 min.", "BoltzTraP2, band interpolation and Boltzmann transport (24 atoms, 13 bands, 487 irreducible k-points): 5 s on 4 vCPUs (AMD EPYC).", "Together these used 28 vCPU-minutes."]}}